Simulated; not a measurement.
{"material": "amorphous Ta₃₉Nb₃₁Hf₁₈Ge₁₂ oxide", "nominal_atomic_percent": {"Ge": 3.58, "Hf": 5.37, "Nb": 9.25, "O": 70.15, "Ta": 11.64}, "how_its_cells_were_made": "The learned potential PET-MAD-S 1.6 cooled 6 melts of about 100 atoms (starting temperature 4000 to 4400 K) at 87 to 97 K/ps, with its pressure corrected to DFT's, to 45% of their starting temperature, and then to 300 K in a few ps. VASP, in r²SCAN+rVV10 without spin, then relaxed each glass's atoms and volume at 0 K. Springs kept the hot anions from pairing. So fast a quench leaves more disorder than a real glass has, and the composition may really crystallise or unmix.", "cell": "Number 3 of 6. One cell's values scatter about the glass's.", "atoms_in_the_cell": {"Ge": 4, "Hf": 6, "Nb": 9, "O": 70, "Ta": 11}, "structure": {"method": "A learned potential's quench, last relaxed in r²SCAN+rVV10 by our DFT code.", "cubic_cell_side_angstrom": 11.276, "positions_angstrom": {"Ge": [[5.68, 11.01, 0.29], [4.99, 0.86, 4.9], [4.56, 8.49, 8.17], [5.19, 2.13, 2.22]], "Hf": [[6.92, 8.92, 5.06], [2.52, 4.67, 3.13], [2.3, 1.16, 2.22], [6.73, 7.68, 10.94], [7.88, 2.31, 5.51], [7.78, 9.76, 8.65]], "Nb": [[2.78, 7.06, 5.38], [10.99, 7.01, 4.16], [3.17, 6.64, 11.14], [0.64, 2.97, 9.93], [7.02, 4.01, 0.11], [10.48, 5.15, 1.22], [1.14, 9.81, 4.16], [5.24, 0.78, 7.93], [11.03, 2.72, 3.64]], "O": [[3.91, 1.41, 0.92], [3.68, 5.73, 4.42], [8.73, 2.01, 7.3], [5.28, 4.15, 10.57], [1.45, 1.76, 0.44], [4.86, 7.29, 0.22], [6.93, 7.05, 5.84], [5.72, 8.37, 3.4], [8.62, 6.02, 8.1], [10.04, 5.82, 3.11], [10.31, 6.72, 5.96], [3.33, 0.91, 8.49], [1.82, 5.94, 6.52], [10.82, 10.87, 4.41], [0.58, 4.03, 8.33], [1.81, 7.86, 11.27], [4.77, 10.18, 7.81], [6.73, 9.87, 10.73], [3.25, 8.25, 9.29], [4.08, 7.79, 6.59], [8.94, 4.24, 0.96], [3.99, 0.4, 3.37], [7.27, 4.19, 6.03], [5.48, 10.4, 4.69], [3.13, 5.6, 9.58], [9.7, 3.02, 4.89], [7.53, 2.59, 10.29], [6.18, 8.05, 8.81], [1.38, 6.36, 3.73], [2.85, 5.54, 1.36], [5.79, 2.15, 3.96], [1.25, 1.64, 3.81], [9.28, 11.09, 9.27], [9.4, 10.26, 1.5], [1.14, 1.3, 9.18], [3.53, 2.95, 2.77], [4.63, 9.93, 1.27], [10.12, 2.49, 9.88], [7.29, 5.76, 10.8], [8.5, 9.38, 4.04], [1.37, 10.17, 8.1], [11.03, 8.59, 3.19], [7.19, 9.76, 6.78], [0.47, 4.03, 2.38], [8.65, 8.31, 10.03], [1.84, 10.49, 2.53], [1.95, 10.77, 5.53], [6.33, 0.83, 1.51], [9.41, 8.89, 7.58], [1.29, 3.96, 4.81], [0.34, 4.52, 11.13], [3.02, 8.64, 3.9], [6.14, 3.55, 1.71], [8.14, 0.8, 4.19], [2.3, 10.58, 10.6], [6.99, 0.42, 8.7], [5.5, 5.36, 8.03], [5.32, 2.58, 8.43], [6.26, 1.17, 6.25], [11.05, 9.41, 10.66], [10.44, 6.98, 0.72], [1.1, 8.24, 5.37], [3.31, 3.78, 7.2], [0.37, 7.56, 8.74], [7.93, 8.0, 1.19], [10.13, 1.5, 2.61], [4.85, 0.46, 10.18], [1.09, 2.01, 6.63], [3.84, 1.0, 6.25], [2.85, 3.04, 9.89]], "Ta": [[8.66, 1.52, 9.08], [7.05, 5.69, 7.06], [4.44, 9.64, 3.13], [1.37, 9.08, 9.72], [9.32, 10.96, 3.3], [4.26, 4.11, 9.0], [1.59, 3.96, 6.69], [10.09, 7.27, 7.76], [1.99, 0.48, 7.19], [2.92, 1.06, 10.45], [9.56, 8.66, 0.44]]}}, "density": {"method": "The volume that VASP's r²SCAN+rVV10 gave after the learned potential's quench.", "known_error": "It was 4% from the measured density (root mean square) in 45 oxide glasses and dense films.", "g_per_cm3": 6.15}, "thermal_conductivity": {"method": "Calculated by the harmonic theory of Allen and Feldman, in r²SCAN+rVV10 without spin, by our plane-wave PAW DFT code. That relaxed the cell's atoms again at its volume, to 0.003 eV/Å, and found its force constants by perturbation theory, at 500 eV and Γ. They were interpolated to 4×4×4 wavevectors, with the long-ranged forces of the Born charges. A mode's diffusivity sums its couplings to the others by the heat flux, and we gave that sum's delta function a Gaussian's standard deviation of 1.1 meV, which is four spacings of the lower half of the modes. The modes have Bose–Einstein statistics, and the structure is frozen at every temperature. Anharmonicity, the long free paths of sound waves, any electrons' heat and a film's interfaces are left out.", "known_error": "It usually reads low, and it failed its check on films. For about 55 bulk oxide glasses at room temperature, it gave a median 0.8 of the measured value, and 0.65 to 1.1 for eight in ten. About a quarter of those were measured as diffusivities, which we multiplied by our own heat capacities. For 19 oxide and nitride films the median was 0.8 too, but that range was 0.5 to 1.6, and it predicted the changes between one laboratory's films no better than assuming none. In–Zn and In–Ga–Zn oxides read 0.45 to 0.75, and no oxide of Hf or Zr could be checked. Other temperatures are nearly unchecked, and the cold values can be much lower still, as Si₃N₄'s was at 100 K.", "at_300_k_w_per_m_k": 0.651, "along_x_y_and_z_at_300_k_w_per_m_k": [0.626, 0.705, 0.621], "by_temperature_w_per_m_k": {"100 K": 0.344, "150 K": 0.461, "200 K": 0.544, "250 K": 0.605, "300 K": 0.651, "400 K": 0.711, "500 K": 0.746, "600 K": 0.768}}, "dielectric_response": {"method": "Perturbation theory in r²SCAN+rVV10 by our DFT code, on a shifted 2×2×2 mesh, with the ions' part from the harmonic modes at Γ. One soft mode can dominate that part in a cell.", "known_error": "These weren't themselves checked against measurements. In 356 oxide cells both constants were a median 2% above those of a method in VASP, whose static constant erred by about 25% against measured oxides. That one was 1.6 to 1.8 times too high for five of nine films with much La or Zr, and only 0.4 to 0.6 of the four highest measured constants, those of Nb₂O₅, SrTa₂O₆, LaLuO₃ and a bismuth borate.", "electronic_dielectric_constant": 4.11, "static_dielectric_constant": 18.7, "mean_born_charges_e": {"Ge": 3.98, "Hf": 5.41, "Nb": 5.95, "O": -2.41, "Ta": 6.07}}, "run_times": ["r²SCAN+rVV10 relaxation, perturbation theory with a field and Allen–Feldman sums in our DFT code (100 atoms): 680 s on 16 vCPUs (AMD EPYC)."]}